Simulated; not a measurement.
{"formula": "CuCd2InS4", "space_group": "I-42m", "property": "lattice thermal conductivity", "of": {"temperature_K": 300}, "method": {"name": "the phonons' Boltzmann equation with three-phonon, four-phonon and isotope scattering, and wave-like tunnelling between branches, on forces from r²SCAN", "program": "The DFT code, phono3py 4.13 and FourPhonon 1.3, with our own scripts for the force constants", "known_error": "In our test of r²SCAN near 300 K on 44 crystals that are bonded in three dimensions, it lay typically 13% above single crystals' measured values and 50% above polycrystals', and one in ten was off by a factor of 2."}, "notes": ["The crystal is taken as perfectly ordered, and any mixing of its elements on one kind of site, as in a solid solution, would usually lower the conductivity, and greatly if their masses differ widely.", "The conductivity is a mean over directions, for the perfect lattice as it is at 0 K, whether or not that survives to this temperature.", "The force constants were fitted to the forces in 140 randomly displaced supercells, with Born charges found by perturbation theory with r²SCAN.", "The strongest bonds set the cubic forces' share, which says little of a loosely held atom.", "The carriers' medians are weighted by the heat that each mode carries, and that of the free path needn't be the product of the other two. These medians follow whichever modes still carry the heat, so more scattering can raise them.", "Branches are counted from the lowest at each wavevector.", "The phonons' mesh has 1,210 wavevectors, and a listed mode's share of the heat is that of all its equivalent wavevectors together. The modes nearest Γ also stand for the longer waves that the mesh misses, so their shares, and those of the lowest frequencies, depend on the mesh. The four-phonon rates are sampled at random, so the lifetime and share of a mode that is scattered mostly that way can be far off.", "Tunnelling between branches is in the conductivity, and is left out of the shares of the heat and of the medians.", "The grains' walls are taken to scatter every phonon. The values by axis within one grain have the bulk crystal's tunnelling.", "Wavevectors q are in the reciprocal axes of the conventional cell.", "The remaining notes are on the crystal's structure and ground state.", "r²SCAN puts Cu's and Ag's filled d levels too high, so such a compound's gap is typically 0.6 to 1.1 eV too narrow, and can close."], "structure": {"cell": {"a": 5.68, "c": 11.516}, "sites": [["Cu", "2a", 0, 0, 0], ["Cd", "4d", 0, 0.5, 0.25], ["In", "2b", 0, 0, 0.5], ["S", "8i", 0.2372, 0.2372, 0.1152]], "relaxed_in": "r²SCAN", "starting_structure": "a calculated one, made by putting other elements into a structure from the Materials Project or the Crystallography Open Database and relaxing it with the learned potential PET-OMat"}, "values": {"conductivity_W_per_m_K": 7.9, "conductivity_by_axis_W_per_m_K": {"a": 7.9, "b": 7.9, "c": 7.9}, "isotopically_pure_conductivity_W_per_m_K": 8.0, "conductivity_in_100_nm_grains_W_per_m_K": 3.3, "conductivity_by_axis_within_one_100_nm_grain_W_per_m_K": {"a": 3.4, "b": 3.4, "c": 3.2}, "frequency_below_which_heat_is_carried_in_100_nm_grains_cm-1": {"50%": 43, "90%": 91}, "percent_of_heat_by_the_lowest_three_branches_in_100_nm_grains": 73, "lattice_thermal_diffusivity_mm2_per_s": 4.8, "isochoric_heat_capacity_MJ_per_m3_K": 1.65, "heat_carriers": {"median_free_path_nm": 180, "median_speed_km_per_s": 2.2, "median_lifetime_ps": 78, "percent_of_heat_capacity_that_carries_half_the_heat": 0.62}, "frequency_below_which_heat_is_carried_cm-1": {"50%": 33, "90%": 67}, "percent_of_heat_by_frequency_cm-1": {"0 to 20": 15, "20 to 30": 26, "30 to 40": 26, "40 to 50": 17, "50 to 60": 5, "60 to 70": 2, "70 to 80": 3, "80 to 90": 2, "over 90": 5}, "percent_of_heat_by_branch": {"1": 31, "2": 32, "3": 24, "4": 1, "5": 1, "6": 1, "7 to 24": 9}, "modes_that_carry_the_most_heat": [{"branch": 3, "at": "q = (1/11, 0, 1/5)", "equivalent_wavevectors": 8, "frequency_cm-1": 35, "speed_km_per_s": 4.3, "lifetime_ps": 96, "percent_of_heat": 5.4}, {"branch": 3, "at": "q = (1/11, 0, 0)", "equivalent_wavevectors": 4, "frequency_cm-1": 22, "speed_km_per_s": 4.1, "lifetime_ps": 180, "percent_of_heat": 4.9}, {"branch": 2, "at": "q = (1/11, 0, 0)", "equivalent_wavevectors": 4, "frequency_cm-1": 13, "speed_km_per_s": 2.4, "lifetime_ps": 380, "percent_of_heat": 3.6}, {"branch": 3, "at": "q = (1/11, 1/11, 0)", "equivalent_wavevectors": 4, "frequency_cm-1": 33, "speed_km_per_s": 4.2, "lifetime_ps": 120, "percent_of_heat": 3.2}, {"branch": 3, "at": "q = (0, 0, 1/5)", "equivalent_wavevectors": 2, "frequency_cm-1": 25, "speed_km_per_s": 4.2, "lifetime_ps": 190, "percent_of_heat": 3.1}, {"branch": 1, "at": "q = (1/11, 0, 0)", "equivalent_wavevectors": 4, "frequency_cm-1": 12, "speed_km_per_s": 2.2, "lifetime_ps": 350, "percent_of_heat": 2.9}, {"branch": 2, "at": "q = (1/11, 0, 1/5)", "equivalent_wavevectors": 8, "frequency_cm-1": 21, "speed_km_per_s": 2.5, "lifetime_ps": 140, "percent_of_heat": 2.7}, {"branch": 3, "at": "q = (1/11, 1/11, 1/5)", "equivalent_wavevectors": 8, "frequency_cm-1": 46, "speed_km_per_s": 4.4, "lifetime_ps": 46, "percent_of_heat": 2.4}], "heat_capacity_weighted_anharmonic_linewidth_percent_of_frequency": 1.9, "cubic_forces_at_classical_thermal_displacements_percent_of_harmonic": 23, "four_phonon_percent_of_heat_carrying_phonons_scattering": 23, "tunnelling_percent_of_conductivity": 2}, "ground_state": {"method": "r²SCAN", "program": "dft", "energy_above_hull_meV_per_atom": 11, "magnetic_order": "none"}, "notes_on_the_results": {"notes": ["The conductivity would be 30% higher without four-phonon scattering, and unchanged in the relaxation-time approximation.", "Our own correction for the longest sound waves, which phono3py's mesh samples poorly, gives 14% of the conductivity.", "Tunnelling isn't calculated again for the mean values without four-phonon scattering, with one isotope of each element and in grains, but is held at 0.13 W/(m K).", "By the fitted force constants, the lowest optical mode at Γ is 61 cm⁻¹, moving the atoms mostly perpendicular to c, with 43% of its kinetic energy on Cd, 29% on Cu, 15% on In and 13% on S; and the lowest mode of the waves that double the cell, at q = (1/2, 1/2, 0), is 42 cm⁻¹, with 53% of its kinetic energy on Cd, 28% on In and 18% on S.", "A separate calculation of its harmonic spectrum, by frozen waves, found no imaginary mode at its own wavevectors."]}, "run_times": {"this_property": ["Drawing of randomly displaced supercells: 2 s on 4 vCPUs (AMD EPYC).", "r²SCAN single point, 80 runs: from 7 s (32 atoms, 12 k-points) to 22 s (40 atoms, 12 k-points) on 16 vCPUs, summing to 15 min.", "r²SCAN single point, 64 runs: from 11 s (24 atoms, 9 k-points) to 50 s (32 atoms, 9 k-points) on 4 vCPUs (AMD EPYC), summing to 21 min.", "r²SCAN DFPT permittivity and Born charges with their ground state (8 atoms, 200 k-points, further k-points of its own for the field's response): 27 s on 16 vCPUs (AMD EPYC).", "phono3py and FourPhonon, phonon Boltzmann transport with three-phonon scattering and randomly sampled four-phonon processes, after a fit of force constants to given forces (8 atoms, 1,210 three-phonon q-points): 2.4 min on 16 vCPUs (AMD EPYC).", "Together these used 6.2 vCPU-hours."]}}